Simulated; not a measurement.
{"formula": "CrSnVO6", "space_group": "P4_2nm", "property": "band gap", "method": {"name": "HSE06, without phonons or spin–orbit coupling, but for the values that name the coupling", "program": "dft", "known_error": "In our tests on 44 magnetic insulators of 3d metals, HSE06 missed the measured gap, mostly an edge of absorption, by 0.7 eV on average, and was usually too wide."}, "notes": ["Whether the gap is direct is judged in the zone of the magnetic cell, which is twice as large as the crystal's primitive cell and folds its bands.", "That is with the moments along c, and is only an estimate, since a magnet's band edges may be other states in the two methods.", "The remaining notes are on the crystal's structure and ground state.", "r²SCAN+U can choose the wrong magnetic order, or give one to a crystal that really has none."], "values": {"band_gap_eV": 1.87, "gap_type": "direct", "least_direct_gap_eV": 1.87, "band_gap_with_spin_orbit_eV": 1.87, "sizes_of_the_largest_moments_within_atomic_spheres_μB": {"Cr": 2.42}}, "structure": {"cell": {"a": 4.593, "c": 8.989}, "sites": [["Cr", "2a", 0, 0, 0], ["Sn", "2a", 0, 0, 0.3316], ["V", "2a", 0, 0, 0.6664], ["O", "4c", 0.1848, 0.1848, 0.8247], ["O", "4c", 0.1958, 0.1958, 0.512], ["O", "4c", 0.2062, 0.2062, 0.1607]], "relaxed_in": "r²SCAN+U (U = 1 eV on Cr and 1 eV on V)", "starting_structure": "a calculated one from the Alexandria database"}, "ground_state": {"method": "r²SCAN+U", "program": "dft", "energy_above_hull_meV_per_atom": 92, "band_gap_eV": 0.79, "band_gap_with_spin_orbit_eV": 0.79, "magnetic_order": "antiferromagnetic"}, "notes_on_the_results": {"notes": ["Spin–orbit coupling doesn't change the gap in r²SCAN+U on this structure, and so is taken not to change HSE06's."]}, "run_times": {"this_property": ["HSE06 single point with band energies (36 atoms, 32 k-points, bands at 2 k-points, spin-polarised): 2.0 min on 32 vCPUs (AMD EPYC)."]}}